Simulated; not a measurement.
{"formula": "Sc4Co2NiIr", "space_group": "R-3m", "property": "optical response and colour of a metal", "method": {"name": "r²SCAN", "program": "dft", "known_error": "In our tests on 21 metals, its reflectance near 633 nm missed the measured one by 4 percentage points in the median, but by 19 to 28 in copper, TiN and AuAl₂, and in an earlier test by 38 in VN."}, "notes": ["The spectrum is that of independent particles, without local fields or spin–orbit coupling. The free electrons' damping isn't calculated, but taken as 0.1 eV. The transitions between bands are smeared by 0.1 eV, and their lifetimes, which would smooth peaks and dips, are left out.", "A reflectance is a flat surface's at normal incidence, and the colour is that of its mirror reflection in daylight. They and ε are means over polarisations. The film is free-standing and has that mean ε, and the sunlight is AM1.5G. The sphere is far smaller than the wavelength, and a value for a range is a mean over photon energy. The dip is the lowest clear local minimum from 390 to 750 nm, and its place is only rough.", "These are the figures of the magnetic order that is given, and can change much with that order. The plasma energy and colour can be far off if the moments are false.", "The lowest plasmon is taken as the first energy at which ε₁ rises through zero with an ε₂ under 2, or under 5 if that zero is sharp. The strongest peak of energy loss can lie far higher. Over 8 eV ε₁ often grazes zero, so the plasmon can be many eV wide, and another zero could have counted. Its energy hasn't been tested against measurement.", "The remaining notes are on the crystal's structure and ground state.", "r²SCAN puts the magnetic metals Cr, Fe and Co too low in energy beside many of their compounds, so one that has been made can seem unstable, most of all where that element is among its competing phases.", "r²SCAN can give a metal moments that are too large, or that the real one lacks, and can choose the wrong order."], "caution": "The crystal's structure or ground state is in some doubt; see the notes after the results.", "structure": {"cell": {"a": 4.488, "c": 21.999}, "sites": [["Sc", "6c", 0, 0, 0.1248], ["Sc", "6c", 0, 0, 0.3749], ["Co", "6c", 0, 0, 0.2503], ["Ni", "3a", 0, 0, 0], ["Ir", "3b", 0, 0, 0.5]], "relaxed_in": "r²SCAN", "starting_structure": "a calculated one from the Alexandria database"}, "values": {"unscreened_plasma_energy_of_free_electrons_eV": 4.29, "polarisation_of_plasmon_and_onset": "none, as they are those of the mean ε", "lowest_plasmon_eV": 13.49, "interband_onset_eV": null, "reflectance_percent": {"450 nm": 44, "550 nm": 41, "633 nm": 48, "650 nm": 49}, "permittivity_at_633_nm": {"ε1": 1.5, "ε2": 15}, "dip_in_reflectance": {"wavelength_nm": 530, "reflectance_percent": 41}, "interband_ε2": {"0.5 eV": 18, "0.75 eV": 15, "1 eV": 21, "1.25 eV": 21, "1.5 eV": 19, "2 eV": 15, "3 eV": 14, "5 eV": 12}, "colour_CIELAB": {"L*": 72, "a*": 5, "b*": -1, "C*": 5}, "sunlight_absorbed_by_an_opaque_piece_percent": 49, "daylight_through_a_10_nm_film_percent": 33, "width_of_hyperbolic_range_eV": 0.0, "absorption_of_a_small_sphere_in_water_um2_per_um3": {"400 to 700 nm": 14, "700 to 1350 nm": 6.7}, "mean_interband_ε2_from_800_to_2500_nm": 18}, "ground_state": {"method": "r²SCAN", "program": "dft", "energy_above_hull_meV_per_atom": 9, "magnetic_order": "ferromagnetic", "kind_of_order_is_decided_in_this_method": false}, "notes_on_the_results": {"notes": ["The free electrons' plasma energy is 4.29 eV (4.3 across c and 4.4 along c). The mean ε₁ first rises through zero at 1.00 eV, but with an ε₂ of 23 that is too damped to count as a plasmon. The lowest zero that is sharp, or has little loss, is the plasmon at 13.49 eV.", "Up to 8 eV, the mean ε₂ of the transitions between bands has a local peak of 21 at 1.1 eV. It is already over 1 at 0.3 eV, the lowest energy that is looked at, so no onset is given. A clear window, in which it stays under 1 just above the plasmon, is looked for only where the plasmon lies under 5 eV.", "The absorption of a small sphere of it in water has no strong, clear peak between 0.5 and 5 eV, but rises to 46 μm² per μm³ by 5 eV. The sphere's plasmon needs ε₁ near −3.5 and a small ε₂.", "From 0.97 eV to 1.02 eV, ε₁ is negative for one polarisation and positive for another. But to count as hyperbolic it has to be larger in size than ε₂ in both, and no such range is 0.05 eV wide. Within that stretch it comes nearest at 0.99 eV, where ε is −0.52 + 23i across c and 0.53 + 23i along c.", "The remaining notes are on the crystal's structure and ground state.", "The magnetic order is undecided, since the lowest states are too close to rank with confidence."]}, "run_times": {"this_property": ["r²SCAN single point with independent-particle optics (8 atoms, 864 k-points, 138 bands, k·p interpolation between the k-points, spin-polarised): 63 s on 16 vCPUs (AMD EPYC)."]}}